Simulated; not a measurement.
{"formula": "YScO3", "space_group": "P6_3cm", "property": "point defect", "of": {"defect": "Y on Sc's site"}, "method": {"name": "HSE06 supercell at one k-point, with the atoms held where r²SCAN left them after a search in PBEsol, and corrected for its size", "program": "VASP 6.6.1, with our DFT code for the band gap and the permittivities, and pydefect 0.10.1 for the correction"}, "notes": ["Charges from +2 to −2 were calculated, in a supercell of 90 atoms whose images lie 10.7 Å apart. There, at one mean-value k-point, away from Γ, VASP relaxed 17 defect structures with PBEsol, and then, with r²SCAN, the best at each charge that the defect held. A relaxation stops, often at its first step in the second functional, once it is predicted to gain under 4 meV more in the first or 8 meV in the second, and that gain is counted. One that runs out of steps may have up to 50 meV left. The size correction (after Kumagai and Oba) uses a static permittivity of 13.2 to 19.0 by axis.", "An electron that might trap itself beside it wasn't sought.", "The remaining notes are on the crystal's structure and ground state.", "The gap in r²SCAN is typically 20 to 30% too narrow, by our tests."], "caution": "Some of these results are doubtful; see the notes after them.", "structure": {"cell": {"a": 6.168, "c": 12.178}, "sites": [["Y", "2a", 0, 0, 0], ["Y", "4b", "1/3", "2/3", 0.0382], ["Sc", "6c", 0.3337, 0, 0.2726], ["O", "2a", 0, 0, 0.2979], ["O", "4b", "1/3", "2/3", 0.2532], ["O", "6c", 0.3081, 0, 0.105], ["O", "6c", 0.3588, 0, 0.4392]], "relaxed_in": "r²SCAN", "starting_structure": "a calculated one from the Materials Project"}, "values": {"stable_charges": null, "transition_levels": null}, "ground_state": {"method": "r²SCAN", "program": "our DFT code", "energy_above_hull_meV_per_atom": 24, "magnetic_order": "none"}, "notes_on_the_results": {"notes": ["VASP then ran HSE06 on four of the defect's structures and on the perfect cell, with the atoms held. Those are the states that were stable in r²SCAN or might become so, and the hybrid hasn't tested any other charge. The valence-band top is the perfect cell's highest level, moved by r²SCAN's step from its k-point to the true top, and the gap of 4.9 eV is HSE06's by our DFT code.", "Its levels in HSE06 aren't settled, since not every run finished soundly.", "Counting from the valence-band top, the study from r²SCAN's energies, in the same gap, has (+1/0) at 0.53 eV; (0/−1) at 4.61 eV; (−1/−2) at 4.84 eV. That study's energy at a charge of +1 isn't plain r²SCAN's, whose self-interaction tends to spread a carrier. The trapped hole's energy is taken from its orbital, as calculated in the same structure without that carrier. Not all of that study's levels are settled.", "These further numbers aren't settled. By HSE06's own states, at +1, 0 and −1, (+1/0) lies 0.18 eV above the valence-band top, and (0/−1) lies 0.05 eV below the conduction-band bottom.", "The remaining notes are on the crystal's structure and ground state.", "Another structure of this formula, one from the Materials Project in space group Pnma, lies 9 meV per atom below the crystal."], "on_the_method": {"known_error": "This sort of defect wasn't checked systematically, but donors' levels deeper than 0.1 eV were 0.3 eV from measured ones on average, and anion vacancies' 0.5 eV."}}, "run_times": {"this_property": ["Our DFT code, r²SCAN single point (30 atoms, 32 k-points): 16 s on 4 vCPUs (AMD EPYC).", "Our DFT code, HSE06 single point with band energies (30 atoms, 18 k-points, bands at 1 k-point): 80 s on 16 vCPUs (AMD EPYC).", "Our DFT code, r²SCAN single point with band energies (30 atoms, 75 k-points, bands at 4 k-points): 20 s on 4 vCPUs (AMD EPYC).", "Our DFT code, r²SCAN DFPT Γ-point phonons, permittivity and Born charges with their ground state (30 atoms, 32 k-points, further k-points of its own for the field's response): 98 s on 16 vCPUs (AMD EPYC).", "pydefect, finite-size charge corrections, 23 runs: 2 to 5 s each on 4 vCPUs, summing to 63 s.", "Its runs, timed or not, include those on the perfect crystal, and the semilocal search for the defect's structures."]}}